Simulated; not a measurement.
{"formula": "H5BNCl", "space_group": "Cmc2_1", "property": "refractive index and optical absorption", "method": {"name": "r²SCAN+rVV10 by independent particles, moved to HSE06's gap, without excitons, local fields, phonons or spin–orbit coupling", "program": "dft", "known_error": "In our tests on three crystals of molecules or rare-gas atoms the refractive index was 6 to 9% too high, partly because their relaxed cells are denser than the measured ones."}, "notes": ["The onsets rest on HSE06's gap, which is too narrow in such crystals, and leave out excitons, which lower a real edge and so take back much of that error, or reverse it. In our two tests, that gap lay 0.3 and 0.4 eV above the measured edge of absorption.", "Coordinates of k are in the reciprocal axes of the conventional cell.", "The remaining notes are on the crystal's structure and ground state.", "In a crystal of molecules, the gap in r²SCAN+rVV10 was typically 35 to 45% narrower than by G₀W₀ in our tests."], "values": {"refractive_index_at_long_wavelengths": 1.61, "electronic_permittivity": 2.58, "refractive_index_at_589_nm": 1.62, "refractive_index_at_589_nm_by_polarisation": {"along a": 1.61, "along b": 1.6, "along c": 1.65}, "birefringence_at_long_wavelengths": 0.042, "birefringence_at_589_nm": 0.044, "abbe_number": 59, "onset_of_direct_absorption_at_1_per_μm_eV": 7.41, "onset_above_band_gap_eV": 0.21, "onset_of_direct_absorption_at_10_per_μm_eV": 8.02, "direct_absorption_at_589_nm_per_μm": 0, "efficiency_of_an_ideal_solar_cell_0.5_μm_thick_by_direct_absorption_percent": 0.0}, "structure": {"cell": {"a": 6.577, "b": 5.841, "c": 8.111}, "sites": [["N", "4a", 0, 0.0982, 0], ["H", "4a", 0, 0.2152, 0.0938], ["H", "8b", 0.1256, 0.131, 0.9295], ["H", "8b", 0.1539, 0.1811, 0.6504], ["B", "4a", 0, 0.1505, 0.5736], ["Cl", "4a", 0, 0.357, 0.3897]], "relaxed_in": "r²SCAN+rVV10", "starting_structure": "a measured one from the Crystallography Open Database"}, "ground_state": {"method": "r²SCAN+rVV10", "program": "dft", "energy_above_hull_meV_per_atom": 25, "magnetic_order": "none"}, "notes_on_the_results": {"notes": ["Every transition is moved up by 0.95 eV, which makes the least direct gap 7.38 eV, as in HSE06. The band gap in HSE06 is 7.20 eV, and without phonons nothing is absorbed between the two.", "The transition across r²SCAN+rVV10's least direct gap, at a point near k = (0, 0.14, 0.29), is weak: its Kane energy 2|p|²/m is 0.17 eV, as a mean over polarisations (0.50 along a, 0.00 along b and 0.00 along c). The first transition at that point whose mean Kane energy is 1 eV or more lies 1.90 eV higher.", "Some polarisation reaches 1 per μm at 7.38 eV, and at 7.90 eV all of them do, a spread of 0.53 eV. By axis, it is first reached at 7.38 eV along a, 7.90 eV along b and 7.62 eV along c.", "Up to 14 eV, the mean ε₂, smoothed by 0.1 eV, has peaks of 5.4 at 10.0 eV and 4.2 at 11.4 eV.", "The remaining notes are on the crystal's structure and ground state.", "Its volume ends 5% smaller than in the measured structure from which it began. The calculation leaves out thermal and zero-point expansion."]}, "run_times": {"this_property": ["HSE06 single point with band energies (16 atoms, 63 k-points, bands at 8 k-points): 11 s on 16 vCPUs (AMD EPYC).", "r²SCAN+rVV10 single point with independent-particle optics (16 atoms, 100 k-points, 50-point k-mesh for the optics, 62 bands, k·p interpolation between the k-points): 33 s on 4 vCPUs (AMD EPYC).", "r²SCAN+rVV10 single point with independent-particle optics (16 atoms, 100 k-points, 1 k-point for the optics, 29 empty bands): 15 s on 4 vCPUs (AMD EPYC).", "Together these used 6.1 vCPU-minutes."]}}